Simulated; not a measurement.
{"formula": "In3Se2S2", "space_group": "C2/m", "property": "surface energy and work function", "of": {"face": "(1 0 0)", "termination": "S, with In at 0.55 Å beneath it as cut"}, "method": {"name": "r²SCAN+rVV10 on a slab", "program": "dft", "known_error": "In our r²SCAN tests, work functions were 0.2 eV too low on average and up to 0.7 (37 faces of 16 crystals), and five elements' mean surface energies within 21% of measurement; compounds' are untested."}, "notes": ["The surface stress is rough: in our test on one face of a metal, it went from 0.8 to 1.9 N/m with the mesh and the thickness.", "The cut breaks 6.8 In–S (2.69 Å) bonds per nm², for the two new faces together.", "The slab is bare and stoichiometric. A learned potential (PET-OMat) chose its cut and starting positions, from which r²SCAN+rVV10 relaxed it. A reconstruction may have been missed, and no other thickness was tried."], "caution": "Some of these results are doubtful; see the notes after them.", "values": {"surface_energy_J_per_m2": 0.32, "work_function_eV": 4.4, "tensile_surface_stress_averaged_over_directions_N_per_m": 0.7, "outer_atoms_move_out_from_slab_middle_A": {"S": 0.0}}, "structure": {"cell": {"a": 13.705, "b": 4.487, "c": 6.554, "beta": 105.6}, "sites": [["In", "2a", 0, 0, 0], ["In", "4i", 0.3688, 0, 0.5368], ["Se", "4i", 0.4364, 0, 0.1956], ["S", "4i", 0.1728, 0, 0.3161]], "relaxed_in": "r²SCAN+rVV10", "starting_structure": "a calculated one from the Alexandria database", "slab": {"atoms": 14, "thickness_A": 13.2, "surface_cell": {"a": 4.49, "b": 6.55, "gamma": 90.0}}}, "ground_state": {"method": "r²SCAN+rVV10", "program": "dft", "energy_above_hull_meV_per_atom": 100, "magnetic_order": "none"}, "notes_on_the_results": {"notes": ["The atoms of so soft a crystal can stay where the learned potential left them, with forces under the limit, so the outer atoms' moves are unsure.", "The remaining notes are on the crystal's structure and ground state.", "Another structure of this formula, one from Alexandria in space group C2/m too but with its atoms arranged differently, lies 68 meV per atom below the crystal."]}, "run_times": {"this_property": ["The learned potential PET-OMat, first guess at the structure, which DFT may not use (7 atoms): 8 s on 4 vCPUs (AMD EPYC).", "The learned potential PET-OMat, screening and relaxations of candidate slabs, 3 runs (at most 112 atoms): from 20 s (1 face) to 1.9 min (14 faces) on 16 vCPUs, summing to 3.1 min.", "r²SCAN+rVV10 relaxation in a fixed cell, 3 runs (cell with vacuum): from 33 s (14 atoms, 54 k-points, 5 steps) to 4.5 min (28 atoms, 25 k-points, 16 steps) on 16 vCPUs (Intel Xeon), summing to 8.9 min.", "r²SCAN+rVV10 single point, 6 runs: from 20 s (14 atoms, 117 k-points, cell with vacuum) to 4.0 min (56 atoms, 35 k-points, cell with vacuum) on 16 vCPUs, summing to 7.0 min.", "Together these used 5.1 vCPU-hours.", "These runs were for 3 cuts of its faces together."]}}